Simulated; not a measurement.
{"formula": "CdBeS2", "space_group": "Pmc2_1", "property": "phonon spectrum", "method": {"name": "harmonic phonons by finite displacements in r²SCAN", "program": "The DFT code for the forces and phonopy 4.13 for the interpolation, with our own scripts for the force constants and sums", "known_error": "In our tests of r²SCAN on insulators without moments, the highest optical frequency at Γ, without any longitudinal shift, was typically 1.3% from the measured one (91 crystals) and the entropy at 298 K 1.2% (62), with nine in ten within about 6 and 4%, but one soft polar mode was 30% too low."}, "notes": ["The force constants are from frozen waves at 10 distinct wavevectors, on a superlattice that is at least 13 Å across.", "The LO–TO splitting is from Born charges and ε∞ found by perturbation theory with r²SCAN.", "The optical frequencies at Γ are without the shift of the longitudinal modes.", "The sums over the modes are given whether or not the crystal survives to each temperature, and leave out anharmonicity and thermal expansion.", "An instability between the calculated wavevectors could be missed, as could a weak one to a uniform strain.", "The Debye temperature is that of a Debye spectrum with the same mean frequency, and can lie far from the usual one, which rests on the sound waves.", "The dispersion's lines are in the reciprocal axes of the conventional cell, and run from Γ up to the wave that doubles the primitive cell. A point with * is interpolated, which is least sure for the lowest branches, and can make a real mode imaginary. At ζ = 0 the longitudinal modes have their shift for that direction.", "Wavevectors q are in the reciprocal axes of the conventional cell.", "The remaining notes are on the crystal's structure and ground state.", "The gap in r²SCAN is typically 20 to 30% too narrow, by our tests."], "structure": {"cell": {"a": 3.695, "b": 6.698, "c": 6.224}, "sites": [["Cd", "2a", 0, 0.1755, 0], ["Be", "2b", 0.5, 0.3453, 0.4942], ["S", "2a", 0, 0.193, 0.4058], ["S", "2b", 0.5, 0.3787, 0.8335]], "relaxed_in": "r²SCAN", "starting_structure": "a calculated one from the Alexandria database"}, "values": {"has_imaginary_modes": false, "highest_frequency_cm-1": 610, "optical_frequencies_at_gamma_cm-1": [54, 67, 92, 114, 133, 159, 195, 253, 254, 266, 279, 294, 313, 327, 344, 398, 406, 505, 512, 519, 570], "highest_longitudinal_frequency_at_gamma_cm-1": 610, "frequencies_at_zone_boundary_cm-1": {"q = (0, 1/2, 0)": [39, 56, 59, 61, 103, 105, 114, 144, 177, 190, 244, 255, 256, 262, 310, 322, 333, 338, 394, 407, 501, 508, 526, 610], "q = (0, 0, 1/2)": [50, 50, 55, 55, 89, 89, 127, 127, 196, 196, 251, 251, 258, 258, 304, 304, 334, 334, 401, 401, 532, 532, 566, 566], "q = (0, 1/2, 1/2)": [58, 58, 73, 73, 105, 105, 134, 134, 202, 202, 250, 250, 257, 257, 300, 300, 332, 332, 399, 399, 524, 524, 566, 566], "q = (1/2, 1/2, 0)": [61, 65, 78, 86, 91, 91, 195, 195, 251, 263, 266, 291, 293, 302, 304, 312, 320, 332, 436, 442, 451, 481, 517, 548], "q = (1/2, 1/2, 1/2)": [63, 63, 81, 81, 85, 85, 197, 197, 256, 256, 279, 279, 284, 284, 315, 315, 324, 324, 446, 446, 464, 464, 546, 546], "q = (1/2, 0, 1/2)": [65, 65, 92, 92, 93, 93, 206, 206, 262, 262, 267, 267, 292, 292, 308, 308, 329, 329, 447, 447, 456, 456, 542, 542], "q = (1/2, 0, 0)": [69, 83, 93, 94, 96, 96, 195, 204, 253, 269, 275, 282, 291, 291, 299, 312, 330, 336, 441, 447, 453, 456, 516, 543]}, "dispersion_cm-1": {"(ζ, 0, 0)": {"ζ = 0": [0, 0, 0, 54, 67, 92, 121, 133, 159, 195, 253, 254, 273, 279, 294, 313, 327, 344, 406, 486, 505, 512, 519, 570], "ζ = 1/8*": [27, 30, 51, 64, 72, 92, 145, 156, 164, 201, 250, 261, 283, 284, 294, 311, 326, 341, 414, 482, 500, 501, 516, 564], "ζ = 1/4*": [50, 60, 76, 79, 84, 93, 175, 183, 197, 231, 251, 270, 285, 298, 304, 309, 325, 332, 423, 468, 482, 485, 516, 552], "ζ = 3/8*": [65, 79, 89, 89, 93, 95, 188, 197, 241, 259, 268, 277, 280, 296, 303, 315, 326, 333, 430, 455, 464, 467, 516, 545], "ζ = 1/2": [69, 83, 93, 94, 96, 96, 195, 204, 253, 269, 275, 282, 291, 291, 299, 312, 330, 336, 441, 447, 453, 456, 516, 543]}, "(0, ζ, 0)": {"ζ = 0": [0, 0, 0, 54, 67, 92, 114, 133, 159, 216, 253, 254, 266, 283, 294, 314, 327, 347, 398, 406, 505, 519, 519, 610], "ζ = 1/8*": [15, 16, 36, 54, 71, 91, 114, 135, 161, 213, 252, 254, 265, 278, 297, 315, 328, 346, 397, 406, 506, 514, 522, 610], "ζ = 1/4*": [27, 33, 55, 67, 76, 94, 113, 139, 167, 205, 248, 254, 264, 269, 303, 318, 331, 343, 396, 407, 507, 508, 525, 610], "ζ = 3/8*": [36, 48, 56, 69, 94, 101, 113, 142, 174, 195, 245, 255, 260, 262, 308, 321, 333, 340, 394, 407, 503, 508, 526, 610], "ζ = 1/2": [39, 56, 59, 61, 103, 105, 114, 144, 177, 190, 244, 255, 256, 262, 310, 322, 333, 338, 394, 407, 501, 508, 526, 610]}, "(0, 0, ζ)": {"ζ = 0": [0, 0, 0, 54, 67, 92, 114, 133, 173, 195, 254, 255, 266, 279, 298, 313, 334, 344, 398, 406, 508, 512, 570, 580], "ζ = 1/8*": [16, 17, 41, 54, 67, 89, 115, 133, 172, 198, 254, 254, 265, 277, 299, 311, 333, 342, 398, 406, 510, 516, 568, 579], "ζ = 1/4*": [31, 34, 54, 61, 77, 85, 118, 132, 172, 203, 252, 255, 263, 269, 301, 308, 333, 339, 398, 404, 517, 525, 565, 577], "ζ = 3/8*": [42, 48, 53, 59, 84, 91, 123, 131, 180, 204, 250, 256, 258, 261, 303, 305, 333, 336, 399, 402, 525, 533, 562, 572], "ζ = 1/2": [50, 50, 55, 55, 89, 89, 127, 127, 196, 196, 251, 251, 258, 258, 304, 304, 334, 334, 401, 401, 532, 532, 566, 566]}}, "density_of_states": {"bin_width_cm-1": 40, "percent_of_modes": [1, 13, 12, 2, 8, 4, 14, 15, 8, 0, 6, 5, 6, 6, 2, 0]}, "mean_frequency_cm-1": 272, "mean_frequency_by_element_cm-1": {"Cd": 105, "Be": 449, "S": 267}, "debye_temperature_of_the_mean_frequency_K": 522, "widest_gap_cm-1": 47, "branch_groups": [{"branches": 18, "range_cm-1": [0, 347], "kinetic_energy_percent": {"S": 62, "Cd": 33}}, {"branches": 6, "range_cm-1": [394, 610], "kinetic_energy_percent": {"Be": 86, "S": 14}}], "zero_point_energy_meV_per_atom": 50.6, "vibrational_free_energy_meV_per_atom": {"50 K": 50, "100 K": 47, "200 K": 34, "298 K": 12, "600 K": -96, "1000 K": -296}, "vibrational_entropy_J_per_K_mol_atoms": {"50 K": 2.9, "100 K": 8.0, "200 K": 17.8, "298 K": 25.6, "600 K": 41.5, "1000 K": 53.9}, "isochoric_heat_capacity_J_per_K_mol_atoms": {"50 K": 5.0, "100 K": 10.4, "200 K": 17.8, "298 K": 21.1, "600 K": 23.8, "1000 K": 24.5}, "isochoric_specific_heat_at_298_K_J_per_g_K": 0.454, "mean_on_site_force_constant_N_per_m": {"Cd": 107, "Be": 114, "S": 151}, "rms_displacement_along_one_axis_at_298_K_Å": {"Cd": 0.107, "Be": 0.1, "S": 0.09}, "rms_displacement_along_one_axis_at_0_K_Å": {"Cd": 0.043, "Be": 0.07, "S": 0.049}, "rms_displacement_by_axis_at_298_K_Å": {"Cd": {"a": 0.112, "b": 0.104, "c": 0.107}, "Be": {"a": 0.106, "b": 0.098, "c": 0.097}, "S": {"a": 0.094, "b": 0.088, "c": 0.088}}}, "ground_state": {"method": "r²SCAN", "program": "dft", "energy_above_hull_meV_per_atom": 63, "magnetic_order": "none"}, "notes_on_the_results": {"notes": ["The zone's boundary is listed only where a wave doubles the cell. The softest mode there has 69% of its kinetic energy on Cd and 27% on S, and moves the atoms mostly along a. Cd moves furthest."]}, "run_times": {"this_property": ["r²SCAN single point, 17 runs (8 atoms, 128 k-points): 14 to 17 s each on 4 vCPUs (AMD EPYC), summing to 4.4 min.", "r²SCAN single point, 72 runs: from 6 s (16 atoms, 64 k-points) to 20 s (32 atoms, 32 k-points) on 16 vCPUs, summing to 14 min.", "r²SCAN DFPT permittivity and Born charges with their ground state (8 atoms, 90 k-points, further k-points of its own for the field's response): 9 s on 16 vCPUs (AMD EPYC).", "phonopy, phonon spectrum and thermal properties from given force constants (8 atoms): 2 s on 4 vCPUs (AMD EPYC).", "phonopy, phonon density of states from given force constants (8 atoms): 2 s on 4 vCPUs (AMD EPYC).", "phonopy, phonon dispersion from given force constants (8 atoms): 2 s on 4 vCPUs (AMD EPYC).", "Together these used 4.1 vCPU-hours."]}}